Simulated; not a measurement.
{"formula": "V6WGe", "space_group": "Pm-3", "property": "relaxed structure and formation energy", "method": {"name": "r²SCAN", "program": "dft", "known_error": "On alloys and other crystals with few anions or none in our tests, it missed measured formation enthalpies by 0.05 eV per atom and volumes by 1.5% on average. Its competing phases and elements may have used any of our builds. Put on one zero, their energies agreed within 0.13 meV per atom in nine of ten, but about one magnetic run in fifty ended in another state."}, "notes": ["A learned potential took the relaxation's first steps, and DFT finished it. No distortion of lower symmetry was looked for, except any that an order of spins or orbitals brings, so the crystal may be unstable against one.", "The values with spin–orbit coupling rest on a further run, with no atom moved. All the others leave it out.", "The hull is built from a list of measured and predicted phases of these elements, in the same method. Most of those were relaxed by a learned potential and then loosely by DFT, which in a few left the potential's cell as it was.", "In our tests the cohesive energies of 22 transition metals missed by 0.4 eV per atom on average, and a compound carries its elements' errors in proportion.", "The states at the Fermi level are averaged over about 0.1 eV.", "The formation energy is relative to bcc V, bcc W and diamond Ge.", "Our list of phases has no other structure of this formula, so none was compared."], "values": {"formation_energy_eV_per_atom": -0.183, "energy_above_hull_meV_per_atom": 37, "cohesive_energy_eV_per_atom": 5.17, "band_gap_eV": 0.0, "states_at_fermi_level_per_eV_per_atom": 0.7, "unenhanced_sommerfeld_coefficient_mJ_per_K2_per_mol_of_atoms": 1.64, "density_g_per_cm3": 8.51, "volume_Å3_per_atom": 13.71, "magnetic_order": "none", "formation_energy_with_spin_orbit_eV_per_atom": -0.181, "band_gap_with_spin_orbit_eV": 0.0, "states_at_fermi_level_with_spin_orbit_per_eV_per_atom": 0.71, "dimensions_of_bonding": 3, "is_polar": false, "nearest_neighbours_Å": {"V–V": 2.36, "V–W": 2.67, "V–Ge": 2.68}, "neighbours": {"V": "10 V (1 at 2.36, 1 at 2.42 and 8 at 2.93 Å), 2 W at 2.67 Å and 2 Ge at 2.68 Å", "W": "12 V at 2.67 Å [icosahedron]", "Ge": "12 V at 2.68 Å [icosahedron]"}, "lowest_mixture_of_other_formulas": [{"formula": "V7Ge", "space_group": "Pm-3", "share_of_atoms": 0.55, "formation_energy_eV_per_atom": -0.205, "structure_is_by_analogy": true}, {"formula": "V3Ge", "space_group": "Pm-3n", "share_of_atoms": 0.225, "formation_energy_eV_per_atom": -0.384, "structure_is_from": "the Materials Project"}, {"formula": "V4W5", "space_group": "C2/m", "share_of_atoms": 0.225, "formation_energy_eV_per_atom": -0.09, "structure_is_from": "OQMD"}], "energy_above_that_mixture_meV_per_atom": 37}, "structure": {"cell": {"a": 4.787}, "sites": [["V", "6f", 0.2468, 0, 0.5], ["W", "1a", 0, 0, 0], ["Ge", "1b", 0.5, 0.5, 0.5]], "relaxed_in": "r²SCAN", "before_relaxation": {"source": "a calculated one from the Alexandria database", "space_group": "Pm-3", "cell": {"a": 4.811}, "sites": [["V", "6f", 0.248, 0, 0.5], ["W", "1a", 0, 0, 0], ["Ge", "1b", 0.5, 0.5, 0.5]]}}, "notes_on_the_results": {"notes": ["No lower state came from starting with parallel or opposed spins."]}, "run_times": {"relaxation_and_ground_state": ["The learned potential PET-OMat, first guess at the structure, which DFT may not use (8 atoms): 10 s on 4 vCPUs (AMD EPYC).", "r²SCAN single point, 8 runs (8 atoms): from 6 s (5×5×5 k-mesh, spin-polarised) to 26 s (432 k-points, spin-polarised, light settings) on 4 vCPUs (AMD EPYC), summing to 96 s.", "r²SCAN single point, 3 runs (16 atoms, spin-polarised, light settings): from 9 s (6×6×6 k-mesh) to 24 s (216 k-points) on 16 vCPUs (AMD EPYC), summing to 47 s.", "r²SCAN relaxation (8 atoms, 432 k-points, 5 steps): 13 s on 4 vCPUs (AMD EPYC).", "r²SCAN single point with band energies (8 atoms, 432 k-points, bands at 121 k-points): 16 s on 4 vCPUs (AMD EPYC).", "r²SCAN single point with density of states (8 atoms, 250 k-points, 2,000-point k-mesh for the density of states): 9 s on 4 vCPUs (AMD EPYC).", "r²SCAN+SOC single point with density of states (8 atoms, 250 k-points, 2,000-point k-mesh for the density of states): 14 s on 16 vCPUs (AMD EPYC).", "Together these used 26 vCPU-minutes."]}}